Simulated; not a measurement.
{"formula": "BaP", "space_group": "Pbca", "property": "lattice thermal conductivity", "of": {"temperature_K": 300}, "method": {"name": "the phonons' Boltzmann equation with three-phonon, four-phonon and isotope scattering, and wave-like tunnelling between branches, on forces from r²SCAN+rVV10", "program": "The DFT code, phono3py 4.13 and FourPhonon 1.3, with our own scripts for the force constants", "known_error": "In our test of r²SCAN near 300 K on 44 crystals that are bonded in three dimensions, it lay typically 13% above single crystals' measured values and 50% above polycrystals', and one in ten was off by a factor of 2."}, "notes": ["The conductivity is a mean over directions, for the perfect lattice as it is at 0 K, whether or not that survives to this temperature.", "The force constants were fitted to the forces in 86 randomly displaced supercells, with Born charges found by perturbation theory with r²SCAN.", "The strongest bonds set the cubic forces' share, which says little of a loosely held atom.", "The carriers' medians are weighted by the heat that each mode carries, and that of the free path needn't be the product of the other two. These medians follow whichever modes still carry the heat, so more scattering can raise them.", "Branches are counted from the lowest at each wavevector.", "The phonons' mesh has 539 wavevectors, and a listed mode's share of the heat is that of all its equivalent wavevectors together. The modes nearest Γ also stand for the longer waves that the mesh misses, so their shares, and those of the lowest frequencies, depend on the mesh.", "Tunnelling between branches is in the conductivity, and is left out of the shares of the heat and of the medians.", "Wavevectors q are in the reciprocal axes of the conventional cell."], "caution": "Some of these results are doubtful; see the notes after them.", "structure": {"cell": {"a": 6.008, "b": 8.363, "c": 10.307}, "sites": [["Ba", "8c", 0.1108, 0.1797, 0.1269], ["P", "8c", 0.1113, 0.0319, 0.4177]], "relaxed_in": "r²SCAN+rVV10", "starting_structure": "a calculated one from the Alexandria database"}, "values": {"conductivity_W_per_m_K": 2.4, "conductivity_by_axis_W_per_m_K": {"a": 3.0, "b": 2.6, "c": 1.5}, "isotopically_pure_conductivity_W_per_m_K": 2.4, "conductivity_in_100_nm_grains_W_per_m_K": 1.7, "conductivity_by_axis_within_one_100_nm_grain_W_per_m_K": {"a": 2.2, "b": 1.9, "c": 1.1}, "frequency_below_which_heat_is_carried_in_100_nm_grains_cm-1": {"50%": 45, "90%": 85}, "percent_of_heat_by_the_lowest_three_branches_in_100_nm_grains": 44, "lattice_thermal_diffusivity_mm2_per_s": 2.0, "isochoric_heat_capacity_MJ_per_m3_K": 1.21, "heat_carriers": {"median_free_path_nm": 26, "median_speed_km_per_s": 1.8, "median_lifetime_ps": 14, "percent_of_heat_capacity_that_carries_half_the_heat": 2.2}, "frequency_below_which_heat_is_carried_cm-1": {"50%": 38, "90%": 75}, "percent_of_heat_by_frequency_cm-1": {"0 to 20": 17, "20 to 40": 37, "40 to 60": 25, "60 to 80": 13, "80 to 100": 4, "100 to 120": 3, "over 120": 2}, "percent_of_heat_by_branch": {"1": 16, "2": 20, "3": 12, "4": 19, "5": 6, "6": 4, "7 to 48": 24}, "modes_that_carry_the_most_heat": [{"branch": 4, "at": "q = (0, 1/7, 0)", "equivalent_wavevectors": 2, "frequency_cm-1": 22, "speed_km_per_s": 3.8, "lifetime_ps": 68, "percent_of_heat": 2.8}, {"branch": 4, "at": "q = (1/11, 0, 1/7)", "equivalent_wavevectors": 4, "frequency_cm-1": 26, "speed_km_per_s": 3.7, "lifetime_ps": 47, "percent_of_heat": 2.5}, {"branch": 4, "at": "q = (1/11, 1/7, 0)", "equivalent_wavevectors": 4, "frequency_cm-1": 28, "speed_km_per_s": 3.5, "lifetime_ps": 37, "percent_of_heat": 2.0}, {"branch": 2, "at": "q = (1/11, 1/7, 1/7)", "equivalent_wavevectors": 8, "frequency_cm-1": 18, "speed_km_per_s": 2.0, "lifetime_ps": 60, "percent_of_heat": 1.9}, {"branch": 4, "at": "q = (1/11, 1/7, 1/7)", "equivalent_wavevectors": 8, "frequency_cm-1": 32, "speed_km_per_s": 3.1, "lifetime_ps": 25, "percent_of_heat": 1.8}, {"branch": 4, "at": "q = (1/11, 0, 0)", "equivalent_wavevectors": 2, "frequency_cm-1": 19, "speed_km_per_s": 3.6, "lifetime_ps": 53, "percent_of_heat": 1.7}, {"branch": 2, "at": "q = (1/11, 0, 0)", "equivalent_wavevectors": 2, "frequency_cm-1": 11, "speed_km_per_s": 2.2, "lifetime_ps": 140, "percent_of_heat": 1.6}, {"branch": 2, "at": "q = (0, 0, 1/7)", "equivalent_wavevectors": 2, "frequency_cm-1": 10, "speed_km_per_s": 2.1, "lifetime_ps": 160, "percent_of_heat": 1.5}], "heat_capacity_weighted_anharmonic_linewidth_percent_of_frequency": 1.9, "cubic_forces_at_classical_thermal_displacements_percent_of_harmonic": 21, "four_phonon_percent_of_heat_carrying_phonons_scattering": 7, "tunnelling_percent_of_conductivity": 4}, "ground_state": {"method": "r²SCAN+rVV10", "program": "dft", "energy_above_hull_meV_per_atom": 20, "magnetic_order": "none"}, "notes_on_the_results": {"notes": ["The conductivity would be 8% higher without four-phonon scattering, and 2% lower in the relaxation-time approximation.", "Our own correction for the longest sound waves, which phono3py's mesh samples poorly, gives 9% of the conductivity.", "The grains' walls are taken to scatter every phonon. The conductivity in grains includes 0.10 W/(m K) of tunnelling, which was calculated again with the walls' scattering added to the modes' widths. The values by axis within one grain include tunnelling.", "Tunnelling isn't calculated again for the mean values without four-phonon scattering and with one isotope of each element, but is held at 0.10 W/(m K).", "By the fitted force constants, the lowest optical mode at Γ is 10 cm⁻¹, moving the atoms mostly along b, with 80% of its kinetic energy on Ba and 20% on P; and the lowest mode of the waves that double the cell, at q = (0, 0, 1/2), is 15 cm⁻¹, moving the atoms mostly along b, with 82% of its kinetic energy on Ba and 18% on P. Under 40 cm⁻¹ the fit can be off by tens of cm⁻¹, and can hide a weak instability. A mode can be low because its atoms are heavy, so these shares needn't show which atom is held most loosely.", "In its harmonic spectrum, by frozen waves, a mode at Γ or on the zone's boundary is too soft, beside the calculation's noise, to be sure of its frequency or that it's real.", "The remaining notes are on the crystal's structure and ground state.", "Another structure of this formula, one built by analogy with a form of SrP, in space group P-62m, lies 17 meV per atom below the crystal.", "At its size, the gap in r²SCAN+rVV10 is typically 20 to 40% too narrow, by our tests, and can be under half the real one."]}, "run_times": {"this_property": ["Drawing of randomly displaced supercells: 1 s on 4 vCPUs (AMD EPYC).", "r²SCAN+rVV10 single point, 90 runs: from 9 s (64 atoms, 4 k-points) to 45 s (80 atoms, 2×2×2 k-mesh) on 16 vCPUs, summing to 27 min.", "r²SCAN DFPT permittivity and Born charges with their ground state (16 atoms, 54 k-points, further k-points of its own for the field's response): 49 s on 16 vCPUs (AMD EPYC).", "phono3py and FourPhonon, phonon Boltzmann transport with three-phonon scattering and randomly sampled four-phonon processes, after a fit of force constants to given forces (16 atoms, 539 three-phonon q-points): 3.7 min on 16 vCPUs (AMD EPYC).", "Together these used 8.4 vCPU-hours."]}}